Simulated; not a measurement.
{"material": "amorphous Ta₀.₈Sc₀.₂O₁.₆₇N₀.₄₂ on Si", "family": "amorphous insulators on silicon, germanium and other cubic channels", "design": {"channel": "Si", "host": "Ta", "guest": "Sc", "share": 0.2, "nitrogen": 0.2}, "what": "one periodic stack of amorphous Ta₀.₈Sc₀.₂O₁.₆₇N₀.₄₂ and Si(001), with two interfaces", "formula": "Sc7Ta29N18O72Si88", "method": "A stack is periodic, with two abrupt interfaces on Si(001), and has no native oxide, interlayer, hydrogen or fixed charge. The insulator has just enough extra anions to take the electrons of the faces' cut bonds. The insulator was melted and quenched between the faces by the learned potential PET-MAD, with every mass set to 25 u, under restraints that keep the channel whole, its back bonds free of anions, the anions apart and the film unpolarised. Then r²SCAN relaxed it for up to about eight steps at one k-point, with the channel's inner planes held, and lined up the two sides by the potentials at their atoms. The insulator's edges are medians over 6 cells of the glass alone, which PET-MAD quenched and r²SCAN relaxed. They are from PBE0 with 1/ε∞ of exact exchange, in one snapshot of PET-MAD's zero-point and 300 K vibrations. The channel's edges are HSE06's at r²SCAN's lattice, with the valence edge raised as spin–orbit coupling raises r²SCAN's. The code is our DFT code, but for the channel's lattice and spin–orbit shift and the glass's ε∞, which are VASP's.", "check_against_measurements": {"summary": "This method failed its check, against internal photoemission from one group on 12 channels and photoemission from seven groups on silicon. Between channels, a change in the insulator's conduction edge over the channel's valence edge was 0.68 eV off (root mean square), where 0.5 was allowed and predicting no change gives 0.70. A change of insulator was 0.69 eV off for electrons, against 0.64, and 0.87 for holes, against 0.92. Without silica, both were about twice as far off as predicting no change. Against internal photoemission, the conduction edges of insulators other than silica lay 0.5 eV too low on silicon, on average, and 0.5 eV too high on germanium. Barriers for holes were 0.7 eV too high on average, and Al₂O₃'s and HfO₂'s on silicon 0.9 to 2.3 eV too high. Nine of the alloy channels weren't compared, SiGe among them. The channel's gap, which the barrier for electrons subtracts, is unchecked, as are the density, the permittivity and the bonds.", "properties": {}}, "caveats": ["The potential feels no long-range field, and it sets where the ions near the interface end up, and so the interface's dipole. Melting eight pairs again in r²SCAN moved their mean barriers by up to 0.7 eV, and the standard errors leave that out.", "A stack has a gap if r²SCAN gives it over 0.3 eV at its one k-point. The others are averaged in, and the mean is unsound if they are the majority.", "By our own rule, a cell is partly crystallised if its cations' strongest Bragg peak is over half a perfect crystal's. Glassy ones have 0.15 to 0.4 of it, and some lie between.", "The hybrid's gaps of these glasses can miss those of real films by about 2 eV either way. Silica's is 9.9 eV against a measured 8.9 (Afanas'ev and Stesmans, 2000)."], "against_photoemission": "This very pair wasn't compared. In the check's Ta₂O₅ on Si, the barrier for holes is 0.53 eV above one group's measured value. Nitrogen moves the valence edge, and this design may miss by another amount.", "this_stack": {"electron_barrier_ev": 0.173, "hole_barrier_ev": 2.949, "r2scan_gap_at_one_k_point_ev": 0.443}, "mean_of_all_stacks": {"electron_barrier_ev": 0.423, "hole_barrier_ev": 2.696, "percent_with_a_gap": 90.0}, "partly_crystallised": false, "strongest_bragg_peak_of_the_cations": 0.284, "mean_atom_of_the_channel_faces": {"bonds_to_insulator_anions": 2.0, "bonds_to_insulator_cations": 0.125, "bonds_along_the_face": 0.0, "share_with_under_four_bonds": 0.0}, "largest_force_left_ev_angstrom": 0.091, "quench_ps": 13.8, "structure_from_learned_potential": {"lattice_angstrom": [[10.88, 0.0, 0.0], [0.0, 10.88, 0.0], [0.0, 0.0, 32.097]], "sites_fractional": [["Si", 0.0172, 0.0305, 0.4209], ["Si", 0.2261, 0.2297, 0.4269], ["Si", 0.9666, 0.4888, 0.4295], ["Si", 0.2629, 0.7747, 0.4219], ["Si", 0.4559, 0.976, 0.4345], ["Si", 0.7629, 0.2699, 0.4184], ["Si", 0.5225, 0.5378, 0.4218], ["Si", 0.7288, 0.7347, 0.4218], ["Si", 0.1202, 0.3806, 0.3869], ["Si", 0.3699, 0.1217, 0.385], ["Si", 0.1243, 0.8831, 0.3801], ["Si", 0.3768, 0.6375, 0.38], ["Si", 0.6161, 0.3798, 0.381], ["Si", 0.8777, 0.1339, 0.378], ["Si", 0.6128, 0.884, 0.3865], ["Si", 0.8748, 0.6282, 0.3813], ["Si", 0.006, 0.2583, 0.3385], ["Si", 0.252, 0.0031, 0.3385], ["Si", 0.0012, 0.7519, 0.3394], ["Si", 0.2491, 0.5013, 0.3416], ["Si", 0.495, 0.2464, 0.3407], ["Si", 0.7463, 0.9996, 0.3411], ["Si", 0.504, 0.7577, 0.3386], ["Si", 0.7493, 0.5008, 0.339], ["Si", 0.125, 0.125, 0.2966], ["Si", 0.375, 0.375, 0.2966], ["Si", 0.125, 0.625, 0.2966], ["Si", 0.375, 0.875, 0.2966], ["Si", 0.625, 0.125, 0.2966], ["Si", 0.875, 0.375, 0.2966], ["Si", 0.625, 0.625, 0.2966], ["Si", 0.875, 0.875, 0.2966], ["Si", 0.0, 0.0, 0.2542], ["Si", 0.25, 0.25, 0.2542], ["Si", 0.0, 0.5, 0.2542], ["Si", 0.25, 0.75, 0.2542], ["Si", 0.5, 0.0, 0.2542], ["Si", 0.75, 0.25, 0.2542], ["Si", 0.5, 0.5, 0.2542], ["Si", 0.75, 0.75, 0.2542], ["Si", 0.125, 0.375, 0.2118], ["Si", 0.375, 0.125, 0.2118], ["Si", 0.125, 0.875, 0.2118], ["Si", 0.375, 0.625, 0.2118], ["Si", 0.625, 0.375, 0.2118], ["Si", 0.875, 0.125, 0.2118], ["Si", 0.625, 0.875, 0.2118], ["Si", 0.875, 0.625, 0.2118], ["Si", 0.0, 0.25, 0.1695], ["Si", 0.25, 0.0, 0.1695], ["Si", 0.0, 0.75, 0.1695], ["Si", 0.25, 0.5, 0.1695], ["Si", 0.5, 0.25, 0.1695], ["Si", 0.75, 0.0, 0.1695], ["Si", 0.5, 0.75, 0.1695], ["Si", 0.75, 0.5, 0.1695], ["Si", 0.125, 0.125, 0.1271], ["Si", 0.375, 0.375, 0.1271], ["Si", 0.125, 0.625, 0.1271], ["Si", 0.375, 0.875, 0.1271], ["Si", 0.625, 0.125, 0.1271], ["Si", 0.875, 0.375, 0.1271], ["Si", 0.625, 0.625, 0.1271], ["Si", 0.875, 0.875, 0.1271], ["Si", 0.0079, 0.9936, 0.0843], ["Si", 0.2544, 0.2458, 0.084], ["Si", 0.9966, 0.5059, 0.0859], ["Si", 0.2585, 0.7435, 0.0832], ["Si", 0.4964, 0.0022, 0.0852], ["Si", 0.7546, 0.2462, 0.0854], ["Si", 0.5034, 0.497, 0.0826], ["Si", 0.7556, 0.7455, 0.0844], ["Si", 0.1263, 0.38, 0.0479], ["Si", 0.3733, 0.1195, 0.0384], ["Si", 0.1376, 0.8732, 0.041], ["Si", 0.3827, 0.6183, 0.0372], ["Si", 0.6363, 0.3728, 0.0419], ["Si", 0.8826, 0.1192, 0.0441], ["Si", 0.6291, 0.8761, 0.0472], ["Si", 0.8816, 0.6284, 0.0385], ["Si", 0.9883, 0.2704, 0.0073], ["Si", 0.2737, 0.9693, 0.9917], ["Si", 0.0389, 0.7308, 0.998], ["Si", 0.2264, 0.5052, 0.9994], ["Si", 0.5352, 0.219, 0.0035], ["Si", 0.7397, 0.0099, 0.0044], ["Si", 0.4972, 0.7763, 0.0013], ["Si", 0.784, 0.4743, 0.9979], ["N", 0.6112, 0.1582, 0.8161], ["Ta", 0.709, 0.9941, 0.8164], ["O", 0.3419, 0.3914, 0.797], ["O", 0.8455, 0.1762, 0.6074], ["Sc", 0.6173, 0.6204, 0.9254], ["O", 0.6918, 0.741, 0.7066], ["O", 0.5176, 0.7662, 0.536], ["O", 0.5409, 0.1998, 0.7353], ["O", 0.0808, 0.2505, 0.5487], ["N", 0.9759, 0.5423, 0.4796], ["N", 0.0965, 0.4957, 0.8114], ["O", 0.1926, 0.3963, 0.7197], ["O", 0.5259, 0.3086, 0.5136], ["Ta", 0.1852, 0.334, 0.7761], ["Sc", 0.6918, 0.7195, 0.7682], ["O", 0.7172, 0.017, 0.742], ["Ta", 0.1261, 0.6579, 0.5061], ["O", 0.7756, 0.9545, 0.9572], ["Ta", 0.3415, 0.0397, 0.8837], ["O", 0.0748, 0.9817, 0.7909], ["N", 0.512, 0.0364, 0.6655], ["Ta", 0.1051, 0.886, 0.9076], ["O", 0.75, 0.8559, 0.5473], ["O", 0.1305, 0.6162, 0.9857], ["O", 0.2405, 0.7684, 0.5268], ["O", 0.8926, 0.7362, 0.6265], ["O", 0.5317, 0.343, 0.8815], ["Ta", 0.2394, 0.055, 0.7951], ["O", 0.9934, 0.7811, 0.5202], ["O", 0.0534, 0.5871, 0.5649], ["Sc", 0.7462, 0.9911, 0.5914], ["Sc", 0.9217, 0.9513, 0.7594], ["Ta", 0.7982, 0.819, 0.6708], ["O", 0.1344, 0.7281, 0.8798], ["O", 0.6441, 0.6169, 0.4388], ["O", 0.6559, 0.0987, 0.5537], ["N", 0.863, 0.0841, 0.8133], ["N", 0.5142, 0.6538, 0.7858], ["N", 0.289, 0.2829, 0.4711], ["Ta", 0.9182, 0.2099, 0.5534], ["Ta", 0.1807, 0.5704, 0.8591], ["Ta", 0.422, 0.8053, 0.8088], ["N", 0.1807, 0.9992, 0.8586], ["O", 0.0169, 0.2923, 0.6681], ["O", 0.5741, 0.7604, 0.9589], ["Ta", 0.401, 0.0901, 0.6234], ["O", 0.3316, 0.4839, 0.8738], ["Sc", 0.1507, 0.4184, 0.5636], ["O", 0.0157, 0.223, 0.8838], ["O", 0.9217, 0.8416, 0.7083], ["O", 0.3152, 0.9024, 0.7765], ["N", 0.3802, 0.1214, 0.8296], ["O", 0.28, 0.2257, 0.9019], ["N", 0.2492, 0.4096, 0.9573], ["O", 0.6553, 0.3685, 0.6139], ["O", 0.565, 0.3875, 0.8036], ["Ta", 0.3695, 0.3973, 0.5016], ["O", 0.5755, 0.5915, 0.8649], ["O", 0.8261, 0.5823, 0.7767], ["O", 0.48, 0.2252, 0.603], ["Ta", 0.6019, 0.1584, 0.5029], ["O", 0.9633, 0.9709, 0.89], ["O", 0.1503, 0.4401, 0.6253], ["O", 0.8507, 0.5043, 0.6491], ["O", 0.9449, 0.9811, 0.462], ["Ta", 0.6405, 0.1001, 0.6993], ["O", 0.4939, 0.051, 0.9163], ["Ta", 0.1348, 0.3034, 0.9202], ["Ta", 0.9224, 0.4602, 0.7983], ["Ta", 0.4048, 0.39, 0.9255], ["Ta", 0.873, 0.8842, 0.5052], ["O", 0.1186, 0.1282, 0.4385], ["N", 0.4985, 0.0346, 0.4826], ["O", 0.0248, 0.806, 0.9537], ["N", 0.2909, 0.1901, 0.7578], ["O", 0.1217, 0.2081, 0.8127], ["O", 0.6941, 0.9568, 0.873], ["Ta", 0.6648, 0.0554, 0.9241], ["Ta", 0.8089, 0.3432, 0.6321], ["O", 0.3821, 0.9855, 0.5783], ["O", 0.845, 0.387, 0.4389], ["O", 0.0658, 0.2217, 0.9667], ["O", 0.8985, 0.0377, 0.5423], ["O", 0.784, 0.7918, 0.4653], ["O", 0.4553, 0.5062, 0.4658], ["Ta", 0.0092, 0.0877, 0.8462], ["N", 0.3458, 0.3994, 0.5651], ["N", 0.6399, 0.1174, 0.984], ["O", 0.4775, 0.2768, 0.9613], ["O", 0.476, 0.5273, 0.9462], ["O", 0.5358, 0.574, 0.5961], ["O", 0.3871, 0.8724, 0.9915], ["O", 0.8885, 0.3687, 0.9886], ["O", 0.8024, 0.8478, 0.7948], ["Ta", 0.9051, 0.5863, 0.5962], ["O", 0.7432, 0.526, 0.9533], ["O", 0.1669, 0.691, 0.45], ["O", 0.7648, 0.2458, 0.6867], ["N", 0.7754, 0.5986, 0.5566], ["O", 0.815, 0.3828, 0.8367], ["O", 0.7634, 0.9903, 0.6587], ["O", 0.9855, 0.0867, 0.721], ["Sc", 0.3853, 0.8835, 0.5201], ["O", 0.2567, 0.1766, 0.6466], ["Ta", 0.2122, 0.3391, 0.6644], ["Ta", 0.6676, 0.288, 0.8507], ["Ta", 0.4688, 0.5318, 0.8251], ["O", 0.4054, 0.8788, 0.862], ["O", 0.6614, 0.8141, 0.6178], ["Ta", 0.4688, 0.4078, 0.6052], ["O", 0.73, 0.1965, 0.8978], ["O", 0.7056, 0.1846, 0.456], ["O", 0.571, 0.8852, 0.7945], ["O", 0.8194, 0.2992, 0.5179], ["O", 0.095, 0.4624, 0.8963], ["O", 0.3173, 0.6566, 0.8264], ["O", 0.9151, 0.3909, 0.5854], ["Sc", 0.8192, 0.4794, 0.5014], ["Ta", 0.6309, 0.7071, 0.5732], ["N", 0.2317, 0.9759, 0.9392], ["Ta", 0.9297, 0.238, 0.7132], ["Ta", 0.4578, 0.2363, 0.787], ["O", 0.2191, 0.5078, 0.5105], ["N", 0.3556, 0.8654, 0.4513], ["O", 0.3777, 0.4031, 0.6553], ["N", 0.9739, 0.3403, 0.7587]]}, "structure_after_r2scan": {"lattice_angstrom": [[10.88, 0.0, 0.0], [0.0, 10.88, 0.0], [0.0, 0.0, 32.097]], "sites_fractional": [["Si", 0.0158, 0.0308, 0.4198], ["Si", 0.2246, 0.2277, 0.425], ["Si", 0.9677, 0.4868, 0.4276], ["Si", 0.2634, 0.7739, 0.4215], ["Si", 0.4565, 0.9739, 0.4332], ["Si", 0.7626, 0.2697, 0.4173], ["Si", 0.5226, 0.5354, 0.4213], ["Si", 0.7292, 0.7312, 0.4213], ["Si", 0.1205, 0.3797, 0.3862], ["Si", 0.3697, 0.1198, 0.3847], ["Si", 0.1233, 0.8821, 0.3804], ["Si", 0.3769, 0.6364, 0.38], ["Si", 0.6149, 0.3785, 0.3806], ["Si", 0.8767, 0.1334, 0.3774], ["Si", 0.6131, 0.882, 0.3869], ["Si", 0.8752, 0.6274, 0.3808], ["Si", 0.0056, 0.2577, 0.338], ["Si", 0.2508, 0.0018, 0.3382], ["Si", 0.0014, 0.7519, 0.3389], ["Si", 0.2496, 0.5007, 0.3411], ["Si", 0.4942, 0.2453, 0.3401], ["Si", 0.7457, 0.9983, 0.3407], ["Si", 0.5039, 0.7567, 0.3384], ["Si", 0.7488, 0.5002, 0.3386], ["Si", 0.125, 0.125, 0.2966], ["Si", 0.375, 0.375, 0.2966], ["Si", 0.125, 0.625, 0.2966], ["Si", 0.375, 0.875, 0.2966], ["Si", 0.625, 0.125, 0.2966], ["Si", 0.875, 0.375, 0.2966], ["Si", 0.625, 0.625, 0.2966], ["Si", 0.875, 0.875, 0.2966], ["Si", 0.0, 0.0, 0.2542], ["Si", 0.25, 0.25, 0.2542], ["Si", 0.0, 0.5, 0.2542], ["Si", 0.25, 0.75, 0.2542], ["Si", 0.5, 0.0, 0.2542], ["Si", 0.75, 0.25, 0.2542], ["Si", 0.5, 0.5, 0.2542], ["Si", 0.75, 0.75, 0.2542], ["Si", 0.125, 0.375, 0.2118], ["Si", 0.375, 0.125, 0.2118], ["Si", 0.125, 0.875, 0.2118], ["Si", 0.375, 0.625, 0.2118], ["Si", 0.625, 0.375, 0.2118], ["Si", 0.875, 0.125, 0.2118], ["Si", 0.625, 0.875, 0.2118], ["Si", 0.875, 0.625, 0.2118], ["Si", 0.0, 0.25, 0.1695], ["Si", 0.25, 0.0, 0.1695], ["Si", 0.0, 0.75, 0.1695], ["Si", 0.25, 0.5, 0.1695], ["Si", 0.5, 0.25, 0.1695], ["Si", 0.75, 0.0, 0.1695], ["Si", 0.5, 0.75, 0.1695], ["Si", 0.75, 0.5, 0.1695], ["Si", 0.125, 0.125, 0.1271], ["Si", 0.375, 0.375, 0.1271], ["Si", 0.125, 0.625, 0.1271], ["Si", 0.375, 0.875, 0.1271], ["Si", 0.625, 0.125, 0.1271], ["Si", 0.875, 0.375, 0.1271], ["Si", 0.625, 0.625, 0.1271], ["Si", 0.875, 0.875, 0.1271], ["Si", 0.0064, 0.9938, 0.0844], ["Si", 0.2538, 0.245, 0.0842], ["Si", 0.9967, 0.5049, 0.086], ["Si", 0.2582, 0.7426, 0.0831], ["Si", 0.4959, 0.0011, 0.0851], ["Si", 0.7531, 0.2463, 0.0851], ["Si", 0.5028, 0.496, 0.0826], ["Si", 0.7547, 0.7454, 0.0846], ["Si", 0.1237, 0.3761, 0.0478], ["Si", 0.369, 0.1167, 0.038], ["Si", 0.1337, 0.871, 0.0413], ["Si", 0.3798, 0.6143, 0.0366], ["Si", 0.6326, 0.3703, 0.041], ["Si", 0.8788, 0.1164, 0.0436], ["Si", 0.6254, 0.872, 0.0467], ["Si", 0.8776, 0.6252, 0.0389], ["Si", 0.9833, 0.2686, 0.0078], ["Si", 0.2696, 0.9636, 0.9921], ["Si", 0.0347, 0.7258, 0.9997], ["Si", 0.221, 0.5019, 0.9993], ["Si", 0.5297, 0.2161, 0.0032], ["Si", 0.734, 0.0071, 0.0045], ["Si", 0.4925, 0.7721, 0.0011], ["Si", 0.7807, 0.4719, 0.9981], ["N", 0.5994, 0.1505, 0.8153], ["Ta", 0.6928, 0.9846, 0.8163], ["O", 0.328, 0.3804, 0.7977], ["O", 0.8451, 0.171, 0.6055], ["Sc", 0.6126, 0.6154, 0.9253], ["O", 0.6759, 0.7338, 0.7049], ["O", 0.521, 0.7633, 0.5339], ["O", 0.5305, 0.1957, 0.7345], ["O", 0.0824, 0.2474, 0.5466], ["N", 0.9768, 0.5405, 0.478], ["N", 0.0847, 0.4867, 0.811], ["O", 0.1878, 0.3901, 0.7189], ["O", 0.5221, 0.3041, 0.5138], ["Ta", 0.1705, 0.3273, 0.775], ["Sc", 0.6766, 0.7113, 0.7669], ["O", 0.7044, 0.0128, 0.7416], ["Ta", 0.1267, 0.6551, 0.5055], ["O", 0.7685, 0.9508, 0.9571], ["Ta", 0.3294, 0.0314, 0.8844], ["O", 0.0587, 0.9725, 0.7928], ["N", 0.4982, 0.0265, 0.6671], ["Ta", 0.0928, 0.8779, 0.9088], ["O", 0.7544, 0.849, 0.5478], ["O", 0.1272, 0.6139, 0.9853], ["O", 0.2446, 0.7609, 0.5267], ["O", 0.8845, 0.726, 0.6279], ["O", 0.5165, 0.3369, 0.8791], ["Ta", 0.226, 0.0478, 0.7948], ["O", 0.998, 0.782, 0.5184], ["O", 0.051, 0.584, 0.564], ["Sc", 0.7491, 0.9901, 0.5891], ["Sc", 0.9081, 0.9428, 0.7596], ["Ta", 0.7832, 0.8127, 0.6696], ["O", 0.1216, 0.7207, 0.88], ["O", 0.6447, 0.6135, 0.4387], ["O", 0.6533, 0.0935, 0.5532], ["N", 0.8482, 0.0723, 0.8141], ["N", 0.5013, 0.6452, 0.7862], ["N", 0.2903, 0.2817, 0.4689], ["Ta", 0.9197, 0.2091, 0.5515], ["Ta", 0.1691, 0.5641, 0.8589], ["Ta", 0.4062, 0.7971, 0.8086], ["N", 0.1686, 0.992, 0.8591], ["O", 0.0155, 0.2807, 0.6687], ["O", 0.5691, 0.7552, 0.9583], ["Ta", 0.3935, 0.084, 0.6234], ["O", 0.3218, 0.4809, 0.874], ["Sc", 0.1478, 0.4149, 0.563], ["O", 0.0088, 0.2151, 0.8829], ["O", 0.9053, 0.8367, 0.7078], ["O", 0.2984, 0.8919, 0.7762], ["N", 0.3664, 0.1111, 0.8285], ["O", 0.272, 0.2185, 0.9016], ["N", 0.2415, 0.4061, 0.9565], ["O", 0.6523, 0.3623, 0.6079], ["O", 0.552, 0.3786, 0.8023], ["Ta", 0.3676, 0.3945, 0.5004], ["O", 0.5645, 0.5817, 0.865], ["O", 0.8157, 0.5778, 0.7759], ["O", 0.4786, 0.2193, 0.606], ["Ta", 0.6015, 0.1563, 0.502], ["O", 0.9521, 0.964, 0.8907], ["O", 0.1428, 0.4365, 0.6253], ["O", 0.8435, 0.4926, 0.6482], ["O", 0.9423, 0.9796, 0.4607], ["Ta", 0.6292, 0.0937, 0.698], ["O", 0.4812, 0.0418, 0.9162], ["Ta", 0.1267, 0.2957, 0.92], ["Ta", 0.9102, 0.4538, 0.7971], ["Ta", 0.3977, 0.3862, 0.9258], ["Ta", 0.8739, 0.8818, 0.5041], ["O", 0.1171, 0.1276, 0.4382], ["N", 0.4991, 0.0334, 0.4814], ["O", 0.0148, 0.8012, 0.955], ["N", 0.2785, 0.1817, 0.7569], ["O", 0.109, 0.1982, 0.8111], ["O", 0.6788, 0.9454, 0.8725], ["Ta", 0.6531, 0.0455, 0.9245], ["Ta", 0.8003, 0.3345, 0.6299], ["O", 0.3776, 0.9828, 0.5776], ["O", 0.8463, 0.3856, 0.4379], ["O", 0.0596, 0.217, 0.9667], ["O", 0.8973, 0.0352, 0.5412], ["O", 0.7849, 0.7852, 0.4655], ["O", 0.455, 0.504, 0.4655], ["Ta", 0.9969, 0.0772, 0.8464], ["N", 0.3415, 0.3909, 0.5648], ["N", 0.632, 0.1116, 0.9835], ["O", 0.4711, 0.2709, 0.9604], ["O", 0.4725, 0.5202, 0.9467], ["O", 0.5327, 0.5689, 0.5938], ["O", 0.383, 0.8674, 0.9896], ["O", 0.8858, 0.367, 0.9879], ["O", 0.7861, 0.8394, 0.7937], ["Ta", 0.9038, 0.5786, 0.5962], ["O", 0.7393, 0.524, 0.9533], ["O", 0.1694, 0.6883, 0.45], ["O", 0.7549, 0.2398, 0.6842], ["N", 0.7763, 0.5926, 0.5566], ["O", 0.8026, 0.3732, 0.8348], ["O", 0.7525, 0.9866, 0.6576], ["O", 0.9767, 0.0816, 0.7226], ["Sc", 0.3858, 0.8798, 0.5188], ["O", 0.2501, 0.1722, 0.6455], ["Ta", 0.209, 0.3351, 0.6635], ["Ta", 0.6555, 0.2803, 0.8503], ["Ta", 0.4575, 0.5217, 0.8254], ["O", 0.3916, 0.8691, 0.8619], ["O", 0.6525, 0.807, 0.6174], ["Ta", 0.4648, 0.4029, 0.6042], ["O", 0.714, 0.188, 0.8972], ["O", 0.7047, 0.1858, 0.4553], ["O", 0.5549, 0.8775, 0.7934], ["O", 0.8185, 0.298, 0.5171], ["O", 0.0863, 0.4552, 0.8959], ["O", 0.304, 0.6474, 0.825], ["O", 0.916, 0.3838, 0.5853], ["Sc", 0.8183, 0.4805, 0.4988], ["Ta", 0.6301, 0.7026, 0.5719], ["N", 0.2222, 0.9692, 0.9393], ["Ta", 0.9197, 0.2306, 0.7118], ["Ta", 0.4449, 0.2285, 0.7862], ["O", 0.2176, 0.5027, 0.5103], ["N", 0.3561, 0.8644, 0.451], ["O", 0.3737, 0.403, 0.6544], ["N", 0.9657, 0.3365, 0.7569]]}, "definitions": "The barrier for holes is the channel's valence edge less the insulator's, and that for electrons is the insulator's conduction edge less the channel's. By our own rule, the glass's valence edge passes over one filled level for every 20 anions, which in oxides usually puts it 0.2 to 0.7 eV under the highest, and with nitrogen can put it further. Its conduction edge passes over up to as many empty levels that are spread over fewer than ten atoms.", "run_times": ["r²SCAN and HSE06 on the channel's crystal in our DFT code (8 atoms): 26 s on 16 vCPUs (Intel Xeon).", "melt, quench and vibrations of the glass with PET-MAD, 6 runs (96 atoms): 1,120 to 2,317 s each on 4 vCPUs (AMD EPYC, Intel Xeon).", "r²SCAN relaxation of the glass in our DFT code, 6 runs (96 atoms): 196 to 384 s each on 16 vCPUs (AMD EPYC, Intel Xeon).", "levels of the glass in our DFT code, once with HSE06 and twice with dielectric-dependent PBE0, 6 runs (96 atoms): 262 to 320 s each on 16 vCPUs (AMD EPYC, Intel Xeon).", "melt and quench of the insulator on the channel with PET-MAD, 10 runs (214 atoms): 662 to 1,153 s each on 16 vCPUs (AMD EPYC, Intel Xeon).", "r²SCAN relaxation of the stack in our DFT code, 10 runs (214 atoms): 136 to 565 s each on 16 vCPUs (AMD EPYC, Intel Xeon)."]}